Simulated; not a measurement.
{"step": "Co(CO)3(NO)* → Co(CO)3* + NO*", "covered_by": "H*, 15 in the cell, or 12.8 a nm²", "face": "CoSi(100)", "about": "Part of a network of reactions for the thermal atomic layer deposition of CoSi on itself. The slab was cut from the crystal at rev-vdW-DF2's lattice (a = 4.419 Å), and is 7.5 Å thick, with its lowest 50% of atoms held and Co and Si outermost. In rev-vdW-DF2 it had the lowest surface energy, by only 1 to 3%, of 29 endings of 6 low-index faces that aren't polar, each in its smallest cell, at chemical potentials midway between those of the film's equilibria with its two neighbouring solids. In rev-vdW-DF2's tests of this slab with Cl, CO and an adatom, a finer k-mesh than the energies' moved an energy of adsorption by up to 0.008 eV (0.5%), a wider cell (where the site was the same) by 0.005 eV (0.3%), and more held layers by 0.01 eV (0.7%), where the percentages are of those energies' mean size. The clean slab has no moment in rev-vdW-DF2, but r²SCAN+rVV10 has a magnetic state that is 20 meV an atom lower, which isn't used.", "method": "Plane-wave PAW DFT in our DFT code. rev-vdW-DF2 made the structures and vibrations, from starts that learned potentials proposed, and r²SCAN+rVV10, optB88-vdW and RPBE are single points on those structures. optB88-vdW is close kin to rev-vdW-DF2, so their agreement shows little. RPBE has no dispersion, so it binds large fragments too weakly, to the slab and to each other. A star marks what is adsorbed. Energies are electronic, with no zero-point energy unless they say so. PET-MAD ran with D3 dispersion. The slab is Co48Si48, with its lowest 48 atoms held, in a cell of 1.17 nm² by 25 Å, with a dipole correction. Its k-mesh is 2×2 shifted for structures and 3×3 for energies, which are extrapolated from a Gaussian smearing of 0.2 eV. Each energy had a search for lower electronic states. rev-vdW-DF2's also tested for a magnet, and the other methods have spin only where it found one. In a bond or a structure the slab's atoms are marked (s) and the layer's (l), and z is from the slab's highest atom under the layer alone. Atoms count as bonded within 1.22 times the sum of their covalent radii plus 0.1 Å, and hollows of different stacking aren't told apart. Wavenumbers are with the slab held still, so by the reduced mass the stretch of a bond to one of its atoms is too low, by up to about half where that atom is much the lighter. The layer is held still too, so the stretch of a heavy atom's bond to one of its light atoms can be several times too low. The layer's copies are spectators, and whatever the equation names is added to them. Every structure has that same count, which stay whole on the slab but are arranged anew, and its energy is taken against the layer alone, as its own search arranged it, which needn't be the lowest way. What is added can squeeze the spectators into the rest of a small cell, which can cost more than on a wide face at this coverage. Only a metal atom that is added, bare or in a complex, may bond to spectators, and not if one of its ligands is their like. Any other bond to one counts as another species, and so as another step. Whether such a layer would form, or last at a process's temperature, isn't tested here. Each reactant and product is at its lowest found, in a cell of its own with the whole layer. But Co(CO)3(NO)* was sought by landing the free molecule, so a lower form may lie behind a barrier. A path may pass through such a form, and the values still count from the given one.", "the_layer_alone_in_rev-vdW-DF2": {"copies_by_their_bonds": {"H to 1 Co and 1 Si": 12, "H to 1 Co": 3}}, "search": "The learned potential PET-MAD began 18 scans and 40 guesses with the bonds half made, tried tops in 64 further arrangements of the spectators, and refined the lowest. DFT tried 4 of its lowest paths, and a lower one may exist. Moves between sites, of the spectators too, are taken to be faster than the step.", "known_errors": ["Against 15 barriers of small molecules on Ru, Rh, Ir and NiAl, derived from measurements (three are those of functionals that match molecular beams, one of them RPBE), the mean absolute error was 0.41 eV (46% of the mean size) in rev-vdW-DF2, 0.50 (55%) in r²SCAN+rVV10, 0.35 (39%) in optB88-vdW and 0.16 (18%) in RPBE. On average rev-vdW-DF2 put the 7 from the gas 0.56 eV (77%) too low, the 5 splittings on the surface 0.29 eV (31%) too low and the 3 recombinations 0.28 eV (22%) too high. In rev-vdW-DF2, 29 differences between them of over 0.2 eV (0.87 on average) were 58% off, and 86% had the right sign. So rev-vdW-DF2 missed our pass mark (0.2 eV and 25%, with differences under 50% off and 85% right in sign). RPBE met it. Trends between faces are barely tested. No measured case had a halogen, a precursor or a large ligand, or was on Mo or a silicide.", "In all 26 whole reactions that were checked against tabulated enthalpies (of metal halides, carbonyls and RuO₄), all four methods put the way from the gaseous precursor to the film too far uphill, by a mean 1.6 to 1.9 eV a molecule (47% to 57% of the mean size). Their spread doesn't show this error, and how it's shared among the steps is unknown.", "That check is of clean faces. Among spectators only two values were checked, water's binding among O on Ru and CO's barrier to burning among O on Rh (with 0.44 of a layer, against the measured 0.5), and the mean absolute error was 0.18 eV (20% of the mean size) in rev-vdW-DF2, 0.33 (37%) in r²SCAN+rVV10, 0.18 (21%) in optB88-vdW and 0.27 (30%) in RPBE. These are too few for a pass.", "A lower arrangement may exist. A fragment that is no step's reactant has seldom had such a start.", "Of 161 random states and tops on covered faces, a search twice as long from another seed found one lower by over 0.1 eV for 29 (18%), by 1.12 eV at most, and only a higher one for 25. It found one for 1 of the 2 that had none.", "In 14 random cases with no spin in the narrower cells, VASP's r²SCAN+rVV10 gave the saddles' heights over their two ends within 0.008 eV of this program's on average (1.0% of their mean size), and 0.04 eV at worst."], "outcome": "On the lowest proposed path DFT couldn't converge this step's saddle, so the barrier is only an estimate, which may be too high or too low. The top is no stationary point: DFT relaxed it with its reacting coordinates held where PET-MAD's path was highest, and with springs on any other bond within the adsorbate that was about to part. Its distances from the slab were held too, as a first relaxation slid away from that point or was otherwise unsound. ", "entrance": "PET-MAD pressed the molecule through the layer onto the slab and lifted it off in several ways, and DFT relaxed only the highest point of the lowest one or two, with the height of its centre held and springs that keep its bonds from stretching far, which can raise it. A point whose layer then moved by over 0.8 Å is passed over, so the easiest way in may be lower. It lay 3.0 Å from the slab, and at 0.56 eV against the free molecule in rev-vdW-DF2. It was still 1.1 Å above the layer there, so that energy probably comes from bending the molecule or rearranging the layer, which weren't told apart. It may be a real cost of getting ready to bind, or may be the search's. In rev-vdW-DF2 it takes 1.1 eV/Å to hold it there, so it's on a steep slope, and the top lies elsewhere. The layer moved by up to 0.6 Å in that relaxation, so a point further in may lie higher.", "in_rev-vdW-DF2": {"apart": {"Co(CO)3(NO)*": "Co to 1 Co and 1 Si; C to 1 Co; N to 1 Co and 1 Si; O to 1 Co and 1 Si"}, "at_the_top": {"bonds_to_the_slab_Å": {"Co1–Si(s)": [2.22], "Co1–Co(s)": [2.43], "C2–Co(s)": [1.89], "N8–Si(s)": [1.8], "N8–Co(s)": [1.94], "O9–Si(s)": [1.8], "O9–Co(s)": [2.05]}, "own_bonds_Å": {"Co1–C2": 1.89, "C2–O3": 1.18, "Co1–C4": 1.77, "C4–O5": 1.15, "Co1–C6": 1.77, "C6–O7": 1.15, "N8–O9": 1.5}, "bader_charge_e": -2.21, "bader_charges_e": {"Co1": 0.35, "C2": 0.72, "O3": -1.09, "C4": 0.88, "O5": -1.11, "C6": 0.94, "O7": -1.1, "N8": -0.9, "O9": -0.89}, "work_function_eV": {"the_layer_alone": 4.77, "with_it": 5.29}, "wavenumbers_cm-1": "62i 24i 43 58 68 81 108 184 217 255 283 323 353 372 377 413 424 449 475 483 516 532 576 690 1807 1970 2015", "to_the_nearest_spectators_Å": ["O3–H(l) 2.49", "O9–H(l) 2.60", "N8–H(l) 2.62"]}}, "notes": ["The clean face's top is no saddle.", "Past the top further bonds part, to give Co(CO)2* + CO* + NO*, so the path doesn't end at the equation's products.", "Where a top lies below the reactants or the products, the barrier is only the rise to the higher of those.", "In RPBE the reactant lies above the free molecule at this structure, so barriers and rates from that state mean little there."], "doubts": ["Some of these results are doubtful; see the notes after them."], "notes_on_the_results": {"doubts": ["In rev-vdW-DF2 1 of 7 starts of Co(CO)3(NO)* didn't stay as they were. The lowest of those bonded to a spectator, or changed or pushed off one, 0.51 eV below the given state, which may be short-lived.", "On PET-MAD 11 of 56 starts of Co(CO)3(NO)* broke up, so it may split where it reaches the slab, as most of those starts put it in a ready hole in the layer. Its state is only the lowest that stayed whole.", "Co(CO)3(NO)* on the clean face has a pose 0.45 eV lower in rev-vdW-DF2 that counts as broken, though its Co–C distance is only 2.57 Å, so its energy depends on where a bond is taken to end.", "In rev-vdW-DF2 4 of 5 starts of Co(CO)3(NO)* on the clean face didn't stay as they were. The lowest of those became CoN(CO)2* + CO* + O*, 3.19 eV below the given state, which may be short-lived.", "On PET-MAD 12 of 112 starts of Co(CO)3(NO)* on the clean face broke up, so it may split as it lands. Its state is only the lowest that stayed whole."]}, "run_times": ["a search for a fragment's layers with the learned potential PET-MAD (124 atoms): 2,853 s on 16 vCPUs (AMD EPYC).", "anneals by molecular dynamics, and relaxations with a learned potential, and not DFT (111 atoms): 105 s on one shared H100.", "relaxations with a learned potential, and not DFT (111 atoms): 2 s on one shared H100.", "rev-vdW-DF2 relaxation of a slab in our DFT code, 5 runs (111 atoms): 65 to 125 s each on 16 vCPUs (AMD EPYC).", "rev-vdW-DF2 single point on a slab in our DFT code, with a search for lower electronic states, 3 runs (111 atoms): 77 to 559 s each on 16 vCPUs (AMD EPYC, Intel Xeon).", "a search for a fragment's poses with the learned potential PET-MAD (105 atoms): 2,188 s on 16 vCPUs (AMD EPYC).", "a search for a step's saddles with the learned potential PET-MAD, 2 runs (105 to 120 atoms): 2,631 to 4,197 s each on 16 vCPUs (AMD EPYC, Intel Xeon).", "a search for a fragment's poses among spectators with the learned potential PET-MAD (120 atoms): 1,571 s on 16 vCPUs (AMD EPYC).", "rev-vdW-DF2 search for a saddle and its ends in our DFT code, with the learned potential PET-MAD choosing the steps, 2 runs (120 atoms): 5,640 to 10,798 s each on 16 vCPUs (AMD EPYC, Intel Xeon).", "r²SCAN+rVV10 single point on a slab in our DFT code, with a search for lower electronic states, 2 runs (111 to 120 atoms): 166 to 366 s each on 16 vCPUs (AMD EPYC, Intel Xeon).", "optB88-vdW single point on a slab in our DFT code, with a search for lower electronic states, 2 runs (111 to 120 atoms): 97 to 115 s each on 16 vCPUs (Intel Xeon).", "RPBE single point on a slab in our DFT code, with a search for lower electronic states, 2 runs (111 to 120 atoms): 53 to 59 s each on 16 vCPUs (AMD EPYC).", "rev-vdW-DF2 relaxation of a held top in our DFT code, with the learned potential PET-MAD choosing the steps (120 atoms): 808 s on 16 vCPUs (Intel Xeon).", "rev-vdW-DF2 single point on a slab in our DFT code, with a search for lower electronic states (120 atoms): 282 s on 32 vCPUs (AMD EPYC).", "rev-vdW-DF2 force constants of an adsorbate by finite differences in our DFT code, 2 runs (120 atoms): 882 to 1,344 s each on 16 vCPUs (AMD EPYC)."]}